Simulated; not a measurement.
{"formula": "Cu2HgSiTeS3", "space_group": "Cm", "property": "relaxed structure and formation energy", "method": {"name": "r²SCAN", "program": "dft", "known_error": "On compounds other than oxides and halides in our tests, it missed measured formation enthalpies by 0.06 eV per atom and volumes by 1.6% on average. Its competing phases and elements may have used one too. Put on one zero, their energies agreed within 0.13 meV per atom in nine of ten, but about one magnetic run in fifty ended in another state."}, "notes": ["A learned potential took the relaxation's first steps, and DFT finished it. No distortion of lower symmetry was looked for, except any that an order of spins or orbitals brings, so the crystal may be unstable against one.", "The values with spin–orbit coupling rest on a further run, with no atom moved. All the others leave it out.", "The hull is built from a list of measured and predicted phases of these elements, in the same method. Most of those were relaxed by a learned potential and then loosely by DFT, which in a few left the potential's cell as it was.", "In our tests the cohesive energies of 22 transition metals missed by 0.4 eV per atom on average, and a compound carries its elements' errors in proportion.", "A label such as S1 counts that element's sites, in the structure's order.", "The formation energy is relative to fcc Cu, solid Hg, diamond Si, trigonal Te and orthorhombic S₈.", "Our list of phases has no other structure of this formula, so none was compared.", "r²SCAN puts Cu's and Ag's filled d levels too high, so such a compound's gap is typically 0.6 to 1.1 eV too narrow, and can close."], "caution": "Some of these results are doubtful; see the notes after them.", "structure": {"cell": {"a": 8.026, "b": 7.975, "c": 6.559, "beta": 125.86}, "sites": [["Cu", "4b", 0, 0.2242, 0], ["Hg", "2a", 0.4974, 0, 0.4831], ["Si", "2a", 0.9566, 0, 0.454], ["Te", "2a", 0.341, 0, 0.7563], ["S", "2a", 0.8876, 0, 0.7272], ["S", "4b", 0.348, 0.2834, 0.2122]], "relaxed_in": "r²SCAN", "before_relaxation": {"source": "a calculated one from the Open Quantum Materials Database", "space_group": "Cm", "cell": {"a": 8.089, "b": 8.044, "c": 6.597, "beta": 125.83}, "sites": [["Cu", "4b", 0, 0.2255, 0], ["Hg", "2a", 0.4984, 0, 0.4792], ["Si", "2a", 0.9587, 0, 0.4555], ["Te", "2a", 0.3434, 0, 0.7571], ["S", "2a", 0.8909, 0, 0.7304], ["S", "4b", 0.3482, 0.2842, 0.2121]]}}, "values": {"formation_energy_eV_per_atom": -0.376, "energy_above_hull_meV_per_atom": 91, "cohesive_energy_eV_per_atom": 3.38, "band_gap_eV": 0.52, "gap_is_direct": false, "least_direct_gap_eV": 0.56, "density_g_per_cm3": 5.66, "volume_Å3_per_atom": 21.27, "magnetic_order": "none", "formation_energy_with_spin_orbit_eV_per_atom": -0.377, "band_gap_with_spin_orbit_eV": 0.52, "least_direct_gap_with_spin_orbit_eV": 0.53, "dimensions_of_bonding": 3, "is_polar": true, "nearest_neighbours_Å": {"Si–S": 2.15, "Cu–S": 2.31, "Si–Te": 2.51, "Hg–S": 2.55}, "neighbours": {"Cu": "3 S (1 at 2.31 and 2 at 2.33 Å) and 1 Te at 2.58 Å [CuS₃Te, with angles of 99 to 121°]", "Hg": "3 S (1 at 2.55 and 2 at 2.68 Å) and 1 Te at 2.72 Å [HgS₃Te tetrahedron, angles 104 to 117°]", "Si": "3 S (2 at 2.15 and 1 at 2.16 Å) and 1 Te at 2.51 Å [SiS₃Te tetrahedron, angles 98 to 115°]", "Te": "1 Si at 2.51 Å, 2 Cu at 2.58 Å and 1 Hg at 2.72 Å", "S1": "1 Si at 2.16 Å, 2 Cu at 2.31 Å and 1 Hg at 2.55 Å", "S2": "1 Si at 2.15 Å, 2 Cu at 2.33 Å and 1 Hg at 2.68 Å"}, "shortest_distances_of_other_pairs_Å": {"Cu–Cu": 3.58, "Cu–Si": 3.66, "Cu–Hg": 3.79, "Hg–Si": 3.8}, "lowest_mixture_of_other_formulas": [{"formula": "Cu5Si2S7", "space_group": "C2", "share_of_atoms": 0.636, "formation_energy_eV_per_atom": -0.55, "structure_is_by_analogy": true}, {"formula": "HgTe", "space_group": "F-43m", "share_of_atoms": 0.25, "formation_energy_eV_per_atom": -0.2, "structure_is_from": "the Materials Project"}, {"formula": "SiS2", "space_group": "Ibam", "share_of_atoms": 0.085, "formation_energy_eV_per_atom": -0.759, "structure_is_from": "the Materials Project"}, {"formula": "Cu4Si", "space_group": "P2_13", "share_of_atoms": 0.028, "formation_energy_eV_per_atom": -0.081, "structure_is_from": "our own calculations"}], "energy_above_that_mixture_meV_per_atom": 91}, "notes_on_the_results": {"notes": ["With a gap as narrow as this crystal's, r²SCAN can put the wrong valley lowest, as it does in Ge.", "Through its 1 Te and 3 S, Cu shares corners with 4 Cu (Cu–S/Te–Cu 102 to 120°), 4 Hg and 4 Si. Through its 1 Te and 3 S, Hg shares corners with 8 Cu and 4 Si. Through its 1 Te and 3 S, Si shares corners with 8 Cu and 4 Hg.", "The Cu₅Si₂S₇ in the mixture lies 8 meV per atom below a measured form, which is in space group Cc (COD 2107232).", "No moments survive from a start with parallel spins.", "The band gap is indirect, from a point near k = (0.82, 0, −0.3) to Γ. The least direct gap lies at Γ. Here k is in the reciprocal axes of the conventional cell.", "Spin–orbit coupling changes the gap by at most a third, and on average narrows the direct gaps by under a third of the least one, so the bands are taken not to be inverted by it."]}, "run_times": {"relaxation_and_ground_state": ["The learned potential PET-MAD, first guess at the structure, which DFT may not use (8 atoms): 12 s on 4 vCPUs (Intel Xeon).", "r²SCAN single point, 4 runs (8 atoms): from 10 s (75 k-points) to 24 s (245 k-points) on 4 vCPUs, summing to 65 s.", "r²SCAN relaxation (8 atoms, 5×5×5 k-mesh, 6 steps): 14 s on 16 vCPUs (Intel Xeon).", "r²SCAN single point with band energies (8 atoms, 128 k-points, bands at 187 k-points): 13 s on 16 vCPUs (AMD EPYC).", "r²SCAN single point with band energies (8 atoms, 128 k-points, bands at 11 k-points): 10 s on 4 vCPUs (AMD EPYC).", "r²SCAN+SOC single point with band energies, 2 runs (8 atoms, 75 k-points): 15 s (bands at 11 k-points) and 19 s (with a search for the band edges over many further k-points) on 16 vCPUs (AMD EPYC).", "Together these used 22 vCPU-minutes."]}}